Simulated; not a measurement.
{"material": "amorphous Si₆₇N₃₃ at 2.723 g/cm³", "family": "covalent amorphous films", "design": {"base": "Si", "second": "N", "second_percent": 33, "third": null, "third_percent": 0, "fourth": null, "fourth_percent": 0, "packing": 103}, "nominal_atomic_percent": {"N": 33.0, "Si": 67.0}, "method": "One cell of this glass, which learned potentials quenched from the melt and DFT then relaxed. One cell's values scatter about the glass's. Springs hindered gas molecules from forming while it was hot, and where there is Si they also hinder any O from bonding to C or H. The density is an input. So fast a quench leaves far more dangling bonds than a real film has, and the composition may really crystallise or unmix. VASP then calculated the cells in r²SCAN+rVV10 at one k-point, without spin. A cell counts as relaxed if no force is over 0.15 eV/Å. A learned potential proposes how the ions follow a strain or a field, and directions in which it slides are pinned. That can leave one cell's modulus a fifth too high. The moduli are Voigt's averages, an upper bound. Neighbours are counted within 0.4 Å of the sum of their covalent radii but not across four-membered rings, and their means are over the atoms other than hydrogen. The mean bond length averages each kind of bond's median, and leaves out bonds to hydrogen. The formation energy is from the elements' crystals and molecules, whose runs had their own cutoff and k-meshes, with no correction. The electrons' responses are plain r²SCAN's. The spectrum is of independent electrons on a finer mesh, with the empty bands raised by HSE06's shift. The index is at 633 nm, from ε∞ in a finite field, with that spectrum's dispersion. A defect's absorption can pull a cell's index below √ε∞.", "check_against_measurements": {"summary": "Against measurements on deposited films, at their measured densities, this method's mean error, and its root-mean-square error in a change, were: Young's modulus 15% high and 31% (9 cases, and 4 with no value); index 31% high and 76% (10 cases, and 7 with no value); dielectric constant κ 4% low and 23% (13 cases, and 1 with no value). Over amorphous materials of all sorts, they were 1% high and 2% for 50 bond lengths, and 1% high and 13% for 53 coordination numbers. The index did no better than predicting no change. No formation energy or thermal conductivity was compared.", "properties": {"Young's modulus": {"bar": "missed, with an error in a change of 31%, against a bar of 22% and 143% for predicting no change", "least_change_taken_as_resolved": "37%"}, "dielectric constant κ": {"bar": "missed, with an error in a change of 23%, against a bar of 15% and 40% for predicting no change", "least_change_taken_as_resolved": "27%"}, "mean bond length": {"bar": "missed, with an error in a change of 2.7% among films, against a bar of 2% and 22% for predicting no change", "least_change_taken_as_resolved": "4%"}, "mean coordination number": {"bar": "missed, with an error in a change of 13% (15% among films), against a bar of 10% and 69% for predicting no change", "least_change_taken_as_resolved": "17%"}}, "failed": {"refractive index": "an error in a change of 76%, against a bar of 3.5% and 18% for predicting no change"}}, "atoms_in_the_cell": {"N": 32, "Si": 65}, "density_g_per_cm3": 2.723, "youngs_modulus_gpa": 175.497, "mean_coordination": 3.691, "mean_bond_length_angstrom": 2.022, "formation_energy_ev_per_atom": -0.438, "pressure_gpa": 2.008, "bulk_modulus_gpa": 124.541, "shear_modulus_gpa": 69.358, "hse06_gap_between_levels_at_gamma_ev": 0.81, "failures": ["It gave no response to a field. The electrons didn't reach self-consistency."], "structure_from_the_learned_potential": {"cubic_cell_side_angstrom": 11.151, "positions_angstrom": {"N": [[10.664, 9.827, 3.075], [5.722, 9.263, 9.459], [0.133, 8.896, 8.723], [1.367, 1.966, 10.512], [9.614, 7.283, 10.156], [8.941, 0.148, 5.048], [10.971, 9.46, 5.867], [4.389, 8.545, 2.547], [3.706, 7.323, 0.214], [1.952, 1.919, 7.695], [8.168, 1.93, 7.026], [4.082, 10.171, 0.354], [2.059, 4.396, 6.668], [2.008, 10.258, 4.483], [6.666, 10.59, 6.847], [10.408, 2.108, 8.69], [10.933, 2.654, 6.051], [2.88, 8.988, 9.414], [1.499, 4.101, 9.403], [5.009, 8.258, 6.814], [1.867, 10.396, 7.381], [9.366, 4.441, 7.429], [2.271, 7.898, 6.027], [1.179, 7.061, 10.568], [3.911, 0.491, 6.155], [0.272, 6.184, 8.048], [2.997, 6.456, 8.505], [7.534, 7.997, 8.041], [4.046, 0.278, 8.875], [9.367, 10.76, 7.853], [2.155, 2.083, 4.808], [1.751, 8.825, 1.645]], "Si": [[3.426, 5.106, 5.816], [10.389, 5.377, 4.472], [3.45, 8.77, 1.168], [8.267, 0.209, 6.672], [4.479, 2.929, 10.862], [8.31, 6.147, 3.875], [5.034, 4.108, 4.429], [7.223, 9.677, 1.586], [8.901, 1.625, 1.697], [10.086, 0.164, 0.238], [10.209, 5.833, 6.854], [10.429, 3.039, 4.401], [7.526, 3.569, 10.258], [1.507, 2.768, 6.267], [0.805, 7.417, 1.104], [9.437, 0.72, 9.21], [8.02, 7.117, 9.468], [5.604, 0.688, 6.127], [10.222, 9.322, 7.435], [7.901, 6.111, 1.614], [6.481, 2.515, 7.279], [5.637, 9.452, 3.34], [8.124, 4.935, 8.548], [3.008, 0.557, 4.671], [0.951, 6.057, 3.009], [8.773, 7.688, 6.873], [4.218, 9.985, 9.8], [6.261, 2.084, 4.11], [7.287, 1.261, 9.92], [9.661, 7.411, 0.756], [11.113, 7.291, 9.349], [5.968, 3.096, 1.701], [5.515, 4.827, 9.915], [4.372, 7.093, 3.473], [2.953, 0.528, 7.565], [3.594, 7.196, 6.987], [9.855, 9.865, 4.605], [8.136, 8.242, 4.752], [4.815, 0.477, 3.298], [5.303, 6.527, 0.392], [5.794, 7.896, 5.226], [6.533, 5.612, 5.325], [6.578, 8.368, 10.8], [1.54, 9.468, 5.952], [5.192, 1.603, 9.105], [9.704, 2.789, 7.26], [2.065, 0.733, 1.864], [1.485, 9.875, 8.99], [2.187, 4.317, 2.022], [1.17, 0.325, 10.938], [2.762, 7.37, 9.945], [6.073, 4.777, 7.505], [6.844, 0.756, 0.959], [8.168, 3.843, 1.274], [6.221, 9.075, 7.81], [1.271, 10.011, 2.888], [0.926, 2.488, 8.98], [9.568, 9.569, 1.66], [8.643, 1.559, 4.021], [4.358, 0.631, 1.032], [1.737, 5.255, 8.168], [4.485, 5.021, 2.284], [2.429, 6.822, 4.62], [2.19, 3.455, 10.895], [1.354, 2.497, 3.271]]}}, "structure_relaxed_by_dft": {"cubic_cell_side_angstrom": 11.151, "positions_angstrom": {"N": [[10.644, 9.796, 3.076], [5.745, 9.272, 9.476], [0.133, 8.87, 8.714], [1.374, 1.93, 10.497], [9.596, 7.258, 10.139], [8.956, 0.171, 5.04], [10.959, 9.46, 5.866], [4.399, 8.576, 2.502], [3.694, 7.297, 0.221], [1.947, 1.918, 7.692], [8.161, 1.951, 7.001], [4.031, 10.165, 0.325], [2.107, 4.395, 6.676], [2.004, 10.25, 4.499], [6.671, 10.598, 6.844], [10.393, 2.099, 8.684], [10.947, 2.703, 6.07], [2.905, 8.946, 9.37], [1.496, 4.083, 9.403], [5.013, 8.283, 6.829], [1.856, 10.395, 7.396], [9.31, 4.452, 7.418], [2.263, 7.894, 6.071], [1.173, 7.066, 10.566], [3.904, 0.494, 6.15], [0.271, 6.154, 8.044], [3.006, 6.427, 8.515], [7.544, 8.011, 8.043], [4.042, 0.269, 8.87], [9.371, 10.763, 7.845], [2.153, 2.09, 4.803], [1.739, 8.818, 1.643]], "Si": [[3.46, 5.118, 5.81], [10.397, 5.415, 4.47], [3.422, 8.757, 1.149], [8.277, 0.228, 6.663], [4.438, 2.867, 10.976], [8.325, 6.174, 3.859], [5.071, 4.143, 4.38], [7.245, 9.719, 1.569], [9.031, 1.627, 1.684], [10.1, 0.109, 0.217], [10.199, 5.824, 6.856], [10.442, 3.084, 4.412], [7.553, 3.591, 10.279], [1.525, 2.783, 6.269], [0.78, 7.409, 1.111], [9.421, 0.71, 9.21], [8.001, 7.112, 9.466], [5.593, 0.692, 6.16], [10.215, 9.312, 7.439], [7.92, 6.105, 1.594], [6.476, 2.49, 7.332], [5.631, 9.503, 3.27], [8.055, 4.935, 8.534], [2.991, 0.558, 4.663], [0.966, 6.09, 3.021], [8.77, 7.684, 6.869], [4.221, 9.965, 9.785], [6.271, 2.108, 4.067], [7.286, 1.289, 9.913], [9.669, 7.396, 0.748], [11.105, 7.266, 9.349], [6.15, 2.941, 1.661], [5.49, 4.767, 9.937], [4.351, 7.167, 3.487], [2.943, 0.531, 7.567], [3.596, 7.218, 7.032], [9.831, 9.86, 4.606], [8.122, 8.266, 4.757], [4.772, 0.511, 3.258], [5.3, 6.5, 0.38], [5.81, 7.913, 5.251], [6.556, 5.644, 5.323], [6.55, 8.341, 10.828], [1.526, 9.464, 5.97], [5.144, 1.617, 9.155], [9.694, 2.803, 7.258], [1.969, 0.722, 1.906], [1.494, 9.844, 8.997], [2.206, 4.362, 2.023], [1.178, 0.29, 10.935], [2.759, 7.338, 9.954], [5.971, 4.744, 7.515], [6.911, 0.804, 0.965], [8.337, 3.85, 1.265], [6.24, 9.091, 7.822], [1.249, 9.992, 2.9], [0.912, 2.473, 8.981], [9.564, 9.534, 1.654], [8.674, 1.582, 4.004], [4.206, 0.616, 1.026], [1.748, 5.237, 8.174], [4.504, 5.098, 2.278], [2.448, 6.848, 4.642], [2.168, 3.438, 10.906], [1.359, 2.534, 3.264]]}}, "run_times": ["melt and quenches on learned NEPs in LAMMPS, and an anneal on PET-MAD-S 1.6, 6 runs (97 to 103 atoms): 3,458 to 4,536 s each on 4 vCPUs (AMD EPYC).", "r²SCAN+rVV10 relaxation in VASP, 6 runs (97 to 103 atoms): 378 to 1,241 s each on 16 vCPUs (AMD EPYC).", "r²SCAN response to a field in VASP, 3 runs (97 to 103 atoms): 1,453 to 2,128 s each on 16 vCPUs (AMD EPYC).", "r²SCAN+rVV10 force constants in VASP, 3 runs (97 to 103 atoms): 465 to 525 s each on 16 vCPUs (AMD EPYC).", "r²SCAN+rVV10 elastic constants in VASP, 6 runs (97 to 103 atoms): 681 to 1,042 s each on 16 vCPUs (AMD EPYC, Intel Xeon).", "HSE06 levels in VASP, 4 runs (97 to 103 atoms): 105 to 148 s each on 16 vCPUs (AMD EPYC).", "r²SCAN optical spectrum in VASP, 4 runs (97 to 103 atoms): 342 to 521 s each on 16 vCPUs (AMD EPYC, Intel Xeon).", "r²SCAN response to a field in VASP (again, by damped steps, as the Born charges had missed their sum rule) (103 atoms): 6,557 s on 16 vCPUs (AMD EPYC).", "r²SCAN response to a field in VASP, with no result: 5,008 s on 16 vCPUs (AMD EPYC)."]}